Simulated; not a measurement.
{"formula": "RuO2", "space_group": "P2_1/c", "property": "dielectric response", "method": {"name": "PBEsol+U (U = 3.5 eV on Ru) perturbation theory, at 0 K, in its magnetic order", "program": "dft", "known_error": "In our tests of PBEsol on magnetic insulators, nearly all with a U, the electronic permittivity was typically 17% above the measured one (17 crystals, whose mean errors ran from 5 to 40%), and the static one typically 15% off, mostly too high, and at worst by about 43% (19, many measured at room temperature), but no tested crystal had a moment on a 4d or 5d metal."}, "notes": ["HSE06, or a U, can also open a gap in a crystal that is really a metal, and an insulator's response then doesn't apply to it.", "The indices and the reflectance, at normal incidence, hold well below the gap and above the vibrations, and the polarisability is by Clausius and Mossotti's relation. A single permittivity is a mean over directions, and the single index and the reflectance follow from the mean electronic permittivity. The principal indices are listed lowest first, and the birefringence is their spread.", "Tensors have x along a and y in the plane of a and b, and a Born tensor is that of the atom at its site's listed position, with a row for each direction of the field. An element's sites are numbered in the structure's order.", "The listed frequencies are harmonic, at Γ and transverse, with each degenerate set given once. Stability away from Γ wasn't calculated.", "The remaining notes are on the crystal's structure and ground state.", "Without a U, r²SCAN can turn an insulating oxide or halide with moments into a metal.", "r²SCAN can give a metal moments that are too large, or that the real one lacks, and can choose the wrong order."], "caution": "Some of these results are doubtful; see the notes after them.", "structure": {"cell": {"a": 4.921, "b": 4.493, "c": 5.547, "beta": 95.49}, "sites": [["Ru", "4e", 0.2349, 0.0057, 0.1266], ["O", "4e", 0.085, 0.7257, 0.8793], ["O", "4e", 0.4154, 0.2174, 0.8696]], "relaxed_in": "r²SCAN", "starting_structure": "a calculated one from the Open Quantum Materials Database"}, "values": {"static_permittivity": 31.9, "electronic_permittivity": 24.3, "ionic_permittivity": 7.66, "refractive_index": 4.93, "principal_refractive_indices": [4.439, 4.996, 5.302], "birefringence": 0.863, "reflectance_below_the_gap": 0.439, "electronic_polarisability_Å3_per_formula_unit": 6.45, "static_permittivity_tensor": [[34.5, 0, -3.7], [0, 27.6, 0], [-3.7, 0, 33.6]], "electronic_permittivity_tensor": [[27.6, 0, -1.1], [0, 19.7, 0], [-1.1, 0, 25.4]], "born_charges_e": [{"site": "Ru", "mean": 4.84, "tensor": [[4.81, 0.47, -1.59], [1.04, 4.22, 0.77], [-0.78, 0.81, 5.5]]}, {"site": "O1", "mean": -1.75, "tensor": [[-1.17, 0.66, 1.22], [0.31, -1.4, -1.27], [0.9, -1.76, -2.68]]}, {"site": "O2", "mean": -3.09, "tensor": [[-3.64, 1.35, 0.37], [1.08, -2.82, 1.97], [-0.12, 1.69, -2.82]]}], "infrared_active_frequencies_cm-1": [232, 237, 296, 323, 342, 346, 386, 502, 530, 574, 583, 603, 643, 659, 733], "permittivity_that_each_adds": [0.04, 0.28, 0.08, 0.43, 0.0, 0.07, 0.97, 0.25, 0.17, 1.44, 1.57, 0.13, 1.55, 0.65, 0.02], "other_optical_frequencies_cm-1": [183, 197, 198, 234, 265, 309, 328, 374, 384, 430, 495, 499, 561, 561, 624, 650, 696, 749], "highest_polar_longitudinal_frequency_cm-1": 735}, "measured": ["Measured on RuO2 (rutile, P42/mnm): highest zone-centre phonon 715 cm⁻¹ (B2g, highest of Raman-active modes only, Raman scattering).", "Measured on RuO2 (rutile, P42/mnm): highest zone-centre phonon 716 cm⁻¹ (single crystal, B2g, highest of Raman-active modes only, Raman scattering)."], "ground_state": {"method": "r²SCAN", "program": "dft", "energy_above_hull_meV_per_atom": 42, "magnetic_order": "antiferromagnetic"}, "notes_on_the_results": {"notes": ["In r²SCAN the gap is under 0.3 eV, so the crystal was relaxed again in PBEsol+U, with a U of 3.5 eV on Ru. These results are for that crystal, and the structure that is given is the one from which it began. The new cell is the same size, and its gap on the k-mesh is 0.31 eV.", "The k-mesh may be coarse for the vibrations. It wasn't refined further, since a small error in their forces would change the static permittivity by under 4%.", "The least direct gap is only 0.42 eV in PBEsol+U, whose gaps are usually too narrow, so the electronic permittivity and the figures that grow with it may be too large. In our tests r²SCAN's ε∞ was 7% above measurement in GaAs, but 29% in Cu₂O, whose band edge has d states.", "Of the 7.66 that the ions add to the mean permittivity, 1.57 comes from the vibration at 583 cm⁻¹ (kinetic energy 90% O), 1.55 from that at 643 cm⁻¹ (91% O) and 1.44 from that at 574 cm⁻¹ (94% O). The lowest vibration that adds 0.1 or more is at 237 cm⁻¹ (93% Ru), and adds 0.28. The polar vibrations' mean frequency, weighted by what each adds and taken over inverse squares, is 478 cm⁻¹.", "The lowest optical vibration's kinetic energy is 79% Ru and 21% O, and the highest one's 99% O.", "The crystal has no gap in r²SCAN, and a separate run found one of 0.93 eV in HSE06.", "With so narrow a gap the electronic permittivity can be far off.", "The structure's symmetry forbids piezoelectricity.", "A separate calculation in HSE06, on the structure that is given, gave a mean electronic permittivity of 14.09. HSE06 was usually the nearer to measurement in our tests on magnets, so this record's electronic permittivity and indices may be too high by more than its known error says. But with so narrow a gap HSE06's can be far off too.", "The remaining notes are on the crystal's structure and ground state.", "The crystal lies 42 meV per atom above another structure of this formula, a measured one (COD 9007541) in space group P4_2/mnm.", "The ground state leaves out spin–orbit coupling, which is strong on Ru, and can change or remove the moments, and with them the order and any gap."]}, "run_times": {"this_property": ["PBEsol+U single point, 11 runs (12 atoms, spin-polarised): from 7 s (48 k-points, light settings) to 46 s (320 k-points) on 4 vCPUs (Intel Xeon), summing to 2.9 min.", "PBEsol+U single point (12 atoms, 384 k-points, spin-polarised): 16 s on 16 vCPUs (Intel Xeon).", "PBEsol+U search for the lowest filling of the orbitals, 2 runs (12 atoms, 24 k-points, spin-polarised, light settings): 10 to 47 s each on 4 vCPUs (Intel Xeon).", "PBEsol+U relaxation (12 atoms, 160 k-points, spin-polarised, 9 steps): 25 s on 16 vCPUs (Intel Xeon).", "PBEsol+U single point with band energies, 2 runs (12 atoms, 320 k-points, spin-polarised): 22 s (bands at 289 k-points) and 29 s (bands at 38 k-points) on 16 vCPUs.", "PBEsol+U DFPT Γ-point phonons, permittivity and Born charges with their ground state (12 atoms, 320 k-points, further k-points of its own for the field's response, spin-polarised): 5.2 min on 16 vCPUs (Intel Xeon).", "Together these used 2.1 vCPU-hours."]}}